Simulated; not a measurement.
{"what": "Modifying a surface, as before an etch: added HF, on a rearranged form of amorphous HfO₂ with F", "coverage": "8 HF molecules in the cell, which is 6.7 per nm²", "series": "The coverage changes, through 1, 2, 4, 6 and 8 in the cell.", "method": "Plane-wave PAW DFT in our DFT code, with a smooth cutoff centred on 570 eV, a Γ-centred 2×2 mesh, a dipole correction, and Gaussian smearing of 0.02 eV, extrapolated to zero. Slabs and gases were relaxed in r²SCAN+rVV10. RPBE, rev-vdW-DF2 and HSE06 are single points on the r²SCAN+rVV10 structures and lattice, and of those only rev-vdW-DF2 has dispersion. The cell keeps the untreated lattice, so a modified layer can be strained. Energies have no zero-point, thermal or spin–orbit terms, and none is a barrier. Each slab's energy had a search for lower electronic states, spin-polarised ones included (a lighter one in HSE06). Each gas is the lowest of a few shapes, in each functional's own lowest spin, which needn't be the measured ground state.", "starting_surface": "Hf₂₈F₈H₆O₅₅, over 119.5 Å². The slab was cut from a glass that the learned potential PET-MAD-S 1.6 quenched from the melt, and that r²SCAN+rVV10 relaxed to zero stress. Its lower part is held, and carries three split water molecules. That potential placed the water, and annealed the slab, and r²SCAN+rVV10 then chose among several forms. The top's F atoms took the places of the hydroxyls from four split water molecules. This is one patch of 1.2 nm² of one glass, whose sites differ from each other and from other patches'. All that, and any count in its name, describes the surface as it was first made. A further search with nothing added, on learned potentials and then in DFT, found a rearranged form, which is the start here. Its energy against the first, in eV a cell, is -0.29 in r²SCAN+rVV10, -0.28 in RPBE and -0.23 in rev-vdW-DF2. Back bonds broken: 5 Hf–F and 4 Hf–O. New ones: 3 Hf–O and 4 Hf–F. A real surface needn't have this form.", "search": "Basin hopping with short anneals, on the learned potentials PET-MAD-XS and PET-MAD-S (1.6), which have no spin, tried 10,737 structures, with the added atoms on the surface, in its bonds and beneath it. From the lowest, 200 more were tried on another learned potential. The lowest from a search that began on the surface as it was first made was a start and a candidate too. The lowest structures at a neighbouring coverage (after a further search) were also tried here, first on a learned potential. The structure shown was missed by this coverage's own search, and found by a further search from a neighbouring coverage's lowest. The surface's own atoms could move, but none was added or lost. A structure didn't count if a molecule had come off (but for a hydride that hydrogen bonds hold), if two like added atoms had bonded, if one lay among the held atoms, or if it stood over 6 Å above the starting top. DFT calculated 22 of them and relaxed 15, with PET-MAD-S choosing the optimiser's steps. The lowest in this cell needn't be the real surface's form, nor one that it can reach.", "known_errors": "This surface's values haven't been checked against measurements. On elemental metals, r²SCAN+rVV10 overbound 14 measured adatoms by a mean 12% of their bonds (0.41 eV), and RPBE erred by 5%. Against nine measured enthalpies of reactions among main-group gases, the bare electronic energies were off by a mean 2% (0.16 eV) in r²SCAN+rVV10, 8% in RPBE, 5% in rev-vdW-DF2 and 2% in HSE06. Against four of tungsten's fluorides, which also lack spin–orbit coupling, r²SCAN+rVV10 overbound by a mean 7% (0.9 eV). Removal energies haven't been checked against measurements, and aren't etch rates. They can jump by several eV between coverages, with how well the hole heals. Of about 1,600 whose remaining atoms another calculation also reached, a fifth were over 10% lower with the rest in its lowest known form. RPBE's removal energies can be far below the others'. In one test each on Si, TiN and HfO₂, relaxing the slabs in RPBE at its own volume raised them by 1, 5 and 19% (up to 0.65 eV), which closed under a fifth of that difference. A second search, twice as hard and from another seed, ended over 0.05 eV a cell above or below the first in 3 of 78 plain overlayers, and in 33 of 76 rebuilt layers. Those 33 differed by a median 3% of the mean reaction energy (0.04 eV), and four by over 10%. On the same structures and one k-point, VASP differed from our DFT code by a mean 0.7% in both 173 reaction energies (0.01 eV) and 100 removal energies (0.03 eV). Lower structures can still have been missed. A rebuilt layer's shift of levels depends on the structure that its search ended in, which all the methods share. In 76 such layers a second search moved it by a mean 22% (0.24 eV) in r²SCAN+rVV10, and by up to 2 eV, with a change of sign. It moved 78 plain overlayers' shifts by a mean 4%, and seven of those by 0.05 to 0.5 eV.", "lowest_structure_in_r²SCAN+rVV10": "Back bonds broken in the cell: 11 (4 of them to the starting surface's bridging OH, NHₓ or F). Added atoms that lie beneath a neighbour, other than H on N, O or a halogen: 3. Atoms other than H, N, O, S and halogens that lie over 1.2 Å from the starting places that they best match: 1 Hf (up to 1.8 Å). Still whole: 1 of the 8 HF. New bonds among the surface's own atoms: 4 Hf–O and 1 Hf–F. These changes count from the rearranged start. Of the back bonds of the surface as it was first made it breaks fewer (6), so some may only undo that rearrangement. Formed, and still on the surface: 2 H₂O (2 bonded to an atom of the surface).", "reaction_energies_eV (negative is downhill)": [{"reaction": "HF(g) → HF(surface, split or whole)", "mean_from_the_starting_surface": {"r²SCAN+rVV10": -1.33, "RPBE": -0.7, "rev-vdW-DF2": -1.13, "HSE06": -1.03}, "methods_on_its_sign": "they agree", "mean_from_6_to_8_in_the_cell": {"r²SCAN+rVV10": -1.27, "RPBE": -0.57, "rev-vdW-DF2": -1.05, "HSE06": -0.95}}], "taking_off_an_atom": {"about": "The energy to take one atom of the surface into the gas, alone or with ligands from within 5 Å. PET-MAD-S ranked up to 12 unlike atoms that have enough within that reach, mostly with only their own and the nearest others, and DFT relaxed what the easiest of those left behind. That had no further search, so each value is an upper bound on its reaction's energy in this cell. A lone atom was taken from a modified site. Bonds and moves are net changes, since a like atom can drop into the hole. Only these products were tried.", "from_this_surface": [{"leaves_as": "HfF₄(g)", "its_unpaired_electrons_in_r²SCAN+rVV10": 0, "energy_eV": {"r²SCAN+rVV10": 3.14, "RPBE": 0.94, "rev-vdW-DF2": 2.41, "HSE06": 2.11}, "methods_on_the_sign": "they agree", "bonds_cut": {"Hf–O": 1, "Hf–F": 4}, "net_bonds_gained_by_the_rest": {"Hf–O": 1}, "its_ligands": "It had 4 of its 4 ligands already.", "atoms_tried": 7, "largest_move_of_the_rest_Å": 3.72}, {"leaves_as": "H₂O(g)", "its_unpaired_electrons_in_r²SCAN+rVV10": 0, "energy_eV": {"r²SCAN+rVV10": 1.32, "RPBE": 0.44, "rev-vdW-DF2": 1.11, "HSE06": 0.96}, "methods_on_the_sign": "they agree", "bonds_cut": {"Hf–O": 1}, "its_ligands": "It had 2 of its 2 ligands already.", "atoms_tried": 7, "largest_move_of_the_rest_Å": 0.2}]}, "the_modified_layer": {"about": "All in r²SCAN+rVV10, as means over each group. For the surface's own atoms, two numbers are the values before and after the modification. Bonds are judged by distance. A back bond joins two of the starting surface's atoms, other than H and terminal groups, and counts as broken once it's 25% longer or another atom has gone into it. ICOHP (more negative for a stronger covalent bond, and not a bond energy) and the bond order ICOBI come from our DFT code's own, still provisional projection, and compare only between bonds of the same elements. Bader's charges are left out where their basins are in doubt. Löwdin's depend on the projection, and show only trends. The starting surface already has atoms like the added ones, so which count as added, here and in the structure, goes only by matching their places, and differs from the net change. That also counts any contact that has only slipped across our limit for a bond, with hardly a move.", "added_atoms": [{"atoms": "3 F, bonded to 2 Hf, with at least one of those over 0.6 Å above it", "height_over_those_Å": -0.29, "Bader_charge_e": -0.78, "Löwdin_charge_e": -0.47, "F–Hf": {"length_Å": 2.163, "range_Å": [2.09, 2.24], "ICOHP_eV": -3.53, "ICOBI": 0.35}}, {"atoms": "3 F, bonded to 1 Hf", "height_over_those_Å": 1.51, "Bader_charge_e": -0.73, "Löwdin_charge_e": -0.45, "F–Hf": {"length_Å": 1.984, "range_Å": [1.88, 2.08], "ICOHP_eV": -5.92, "ICOBI": 0.67}}, {"atoms": "1 F, bonded to 1 H and 1 Hf", "height_over_those_Å": 0.83, "Bader_charge_e": -0.79, "Löwdin_charge_e": -0.45, "F–Hf": {"length_Å": 2.318, "ICOHP_eV": -2.58, "ICOBI": 0.26}, "F–H": {"length_Å": 1.045, "ICOHP_eV": -7.27, "ICOBI": 0.49}}, {"atoms": "1 F, bonded to 2 Hf", "height_over_those_Å": 1.0, "Bader_charge_e": -0.76, "Löwdin_charge_e": -0.47, "F–Hf": {"length_Å": 2.134, "range_Å": [2.1, 2.17], "ICOHP_eV": -3.88, "ICOBI": 0.39}}, {"atoms": "7 H, bonded to 1 O", "height_over_those_Å": 0.43, "Bader_charge_e": 0.65, "Löwdin_charge_e": 0.42, "H–O": {"length_Å": 0.979, "ICOHP_eV": -9.06, "ICOBI": 0.72}}, {"atoms": "1 H, bonded to 1 F", "height_over_those_Å": 0.08, "Bader_charge_e": 0.75, "Löwdin_charge_e": 0.47, "H–F": {"length_Å": 1.045, "ICOHP_eV": -7.27, "ICOBI": 0.49}}], "net_change_in_the_count_of_F_atoms, by_their_bonds_to_atoms_other_than_H": {"F with 1": 6, "F with 2": 2}, "lowest_and_highest_added_atom_over_the_starting_top_Å": [-4.48, 0.22], "mean_distance_to_the_nearest_like_added_atom_Å": {"H": 2.57, "F": 2.53}, "the_surface's_atoms": [{"atoms": "3 Hf, bonded to 1 F of the added atoms", "rise_Å": 0.09, "Bader_charge_e": [2.72, 2.78], "change_of_Löwdin_charge_e": 0.07, "back_bonds_an_atom": {"before": 5.7, "kept": 5.0, "broken": 0.7, "new": {"F": 0.3}}, "kept_back_bonds": {"to": "F, O", "length_Å": [2.09, 2.081], "ICOHP_eV": [-4.98, -5.05], "ICOBI": [0.58, 0.589]}}, {"atoms": "1 Hf, bonded to 2 F of the added atoms", "rise_Å": 0.39, "Bader_charge_e": [2.7, 2.83], "change_of_Löwdin_charge_e": 0.1, "back_bonds_an_atom": {"before": 6.0, "kept": 5.0, "broken": 1.0}, "kept_back_bonds": {"to": "F, O", "length_Å": [2.053, 2.182], "ICOHP_eV": [-5.17, -4.02], "ICOBI": [0.635, 0.471]}}, {"atoms": "1 Hf, bonded to 3 F of the added atoms", "rise_Å": 0.29, "Bader_charge_e": [2.67, 2.76], "change_of_Löwdin_charge_e": 0.03, "back_bonds_an_atom": {"before": 5.0, "kept": 3.0, "broken": 2.0, "new": {"O": 1.0}}, "kept_back_bonds": {"to": "O", "length_Å": [2.027, 2.058], "ICOHP_eV": [-5.63, -5.36], "ICOBI": [0.699, 0.658]}}, {"atoms": "1 Hf, bonded to 4 F of the added atoms", "rise_Å": 0.39, "Bader_charge_e": [2.8, 2.87], "change_of_Löwdin_charge_e": 0.08, "back_bonds_an_atom": {"before": 5.0, "kept": 2.0, "broken": 3.0}, "kept_back_bonds": {"to": "F, O", "length_Å": [2.034, 2.128], "ICOHP_eV": [-5.55, -4.2], "ICOBI": [0.673, 0.45]}}, {"atoms": "3 O, bonded to 1 H of the added atoms", "rise_Å": 0.22, "Bader_charge_e": [-1.35, -1.33], "change_of_Löwdin_charge_e": 0.04, "back_bonds_an_atom": {"before": 3.3, "kept": 2.3, "broken": 1.0, "new": {"Hf": 0.7}}, "kept_back_bonds": {"to": "Hf", "length_Å": [2.153, 2.248], "ICOHP_eV": [-4.54, -3.29], "ICOBI": [0.561, 0.37]}}, {"atoms": "2 lifted O, bonded to 2 H of the added atoms", "rise_Å": 2.21, "Bader_charge_e": [-1.31, -1.24], "change_of_Löwdin_charge_e": 0.04, "back_bonds_an_atom": {"before": 2.5, "kept": 0.5, "broken": 2.0, "new": {"Hf": 0.5}}, "kept_back_bonds": {"to": "Hf", "length_Å": [1.955, 2.187], "ICOHP_eV": [-7.12, -3.94], "ICOBI": [0.934, 0.442]}}], "broken_back_bonds_in_the_cell": 11}, "levels_eV": {"about": "The edges are the highest filled and lowest empty levels on the mesh, from the vacuum over the top face. The whole slab's are often states of its untreated back, so the upper half's take only levels with a third or more of their weight above about the starting slab's middle, and can jump by 1 eV or more as a level crosses that share. They are a thin slab's, which may be surface states, and aren't the bulk's ionisation energy or electron affinity.", "edges": {"r²SCAN+rVV10": {"before": {"whole_slab": [-7.67, -3.36], "upper_half": [-7.68, -3.21]}, "after": {"whole_slab": [-7.48, -3.03], "upper_half": [-8.04, -2.81]}}, "HSE06": {"before": {"whole_slab": [-8.42, -2.99], "upper_half": [-9.11, -2.83]}, "after": {"whole_slab": [-8.27, -2.69], "upper_half": [-8.79, -2.44]}}}, "rise_of_the_vacuum_level_over_the_held_atoms'_potential": {"r²SCAN+rVV10": -0.34, "RPBE": -0.32, "rev-vdW-DF2": -0.36, "HSE06": -0.3}}, "other_structures": {"others_that_r²SCAN+rVV10_relaxed_to_within_0.01_to_0.2_eV_a_cell": 3, "some_with_other_sites_or_bonds (which needn't be the next lowest)": [{"r²SCAN+rVV10_energy_above_this_one_eV_a_cell": 0.08, "added_atoms": "7 H bonded to 1 O; 3 F bonded to 2 Hf, with at least one of those over 0.6 Å above it; 2 F bonded to 1 Hf; 1 F bonded to 1 H and 1 Hf; 1 F bonded to 2 Hf; 1 F bonded to 3 Hf; 1 H bonded to 1 F. Broken bonds of the surface's own: 10. New ones: 4."}, {"r²SCAN+rVV10_energy_above_this_one_eV_a_cell": 0.18, "added_atoms": "7 H bonded to 1 O; 2 F bonded to 1 Hf; 2 F bonded to 2 Hf, with at least one of those over 0.6 Å above it; 1 F bonded to 1 H and 1 Hf; 1 F bonded to 1 Hf, with at least one of those over 0.6 Å above it; 1 F bonded to 2 Hf; 1 F bonded to 3 Hf; 1 H bonded to 1 F. Broken bonds of the surface's own: 10. New ones: 3."}, {"r²SCAN+rVV10_energy_above_this_one_eV_a_cell": 2.76, "added_atoms": "4 H bonded to 1 F; 3 F bonded to 1 Hf; 3 H bonded to 1 O; 2 F bonded to 1 H; 1 F bonded to 1 H and 1 Hf; 1 F bonded to 2 H; 1 F bonded to 2 Hf; 1 H bonded to 2 F. Broken bonds of the surface's own: 0. New ones: 1."}]}, "structure": {"about": "Relaxed in r²SCAN+rVV10, in Cartesian Å, and without its 39 deepest atoms.", "cell": [[11.045, 0.0, 0.0], [-0.301, 10.819, 0.0], [0.0, 0.0, 32.0]], "added": ["H 6.43 5.00 15.18", "F 5.13 7.63 15.05", "H 5.52 4.04 14.30", "H 10.06 7.88 13.62", "H 9.12 9.17 13.39", "F 7.17 6.81 13.38", "F 7.82 9.93 13.24", "H 1.05 9.08 12.83", "F 8.43 1.74 12.74", "H 9.17 2.79 12.58", "F 9.82 3.60 12.50", "F 5.89 5.30 11.96", "F 5.60 7.73 11.76", "F 6.35 2.26 10.99", "H 4.08 8.10 10.77", "H 5.63 4.74 10.48"], "others": ["O 5.60 4.95 14.70", "F 5.42 2.70 13.54", "Hf 5.01 6.64 13.45", "F 0.92 6.86 13.43", "F 3.41 5.48 13.33", "O 9.99 8.74 13.16", "F 3.42 7.84 12.89", "F 2.80 2.58 12.86", "F 3.34 0.06 12.60", "F 6.05 0.29 12.45", "Hf 4.56 1.69 12.09", "O 1.18 8.88 11.89", "O 1.04 4.85 11.78", "Hf 1.94 6.74 11.77", "O 9.48 6.70 11.63", "Hf 7.95 0.12 11.53", "Hf 7.49 6.62 11.32", "O 9.64 10.52 11.29", "Hf 1.88 3.18 11.07", "O 1.51 1.17 10.99", "O 8.01 8.63 10.88", "Hf 10.17 8.55 10.88", "F 3.38 5.67 10.83", "Hf 10.32 5.05 10.76", "O 8.25 4.74 10.69", "O 3.86 3.01 10.67", "Hf 2.28 10.28 10.64", "O 4.38 0.42 10.46", "O 3.20 8.22 10.34", "O 0.53 6.92 10.23", "O 8.76 1.70 10.21", "O -0.06 3.08 10.11", "Hf 10.69 1.02 9.92", "O 6.68 10.43 9.72", "O 0.45 9.85 9.71", "O 5.80 4.39 9.57", "Hf 7.58 3.16 9.54", "O 6.79 6.88 9.42", "O 2.05 4.03 9.14", "O 9.45 8.07 8.83", "Hf 7.42 8.72 8.81", "Hf 3.97 3.93 8.76", "O 10.38 5.11 8.74", "Hf 5.28 0.30 8.67", "O 2.79 10.16 8.56", "O 4.19 6.15 8.31", "O 1.00 1.47 8.31", "O 9.97 0.15 8.21", "O 6.85 1.81 8.20", "Hf 3.39 7.98 8.18", "O 5.19 9.05 8.17", "O 4.28 2.08 8.06", "O 7.73 4.50 7.96", "Hf 0.52 3.44 7.92", "Hf -0.15 6.86 7.83", "Hf 0.73 10.25 7.70", "Hf 6.21 5.76 7.69", "O 1.47 8.17 7.66"]}, "run_times": ["r²SCAN+rVV10 relaxation of the starting surface in our DFT code, with other functionals' single points, 2 runs (97 atoms): 1,041 to 1,317 s each on 16 vCPUs (AMD EPYC, Intel Xeon 6975P-C).", "r²SCAN+rVV10 relaxations of a gas in our DFT code, with other functionals' single points, 3 runs (2 to 5 atoms): 202 to 1,851 s each on 8 vCPUs (AMD EPYC).", "relaxations with the treatment undone, on the learned potential PET-MAD-S (1.6): 47 s on 16 vCPUs (AMD EPYC).", "HSE06 single points in our DFT code, from r²SCAN+rVV10's states (97 atoms): 3,167 s on 32 vCPUs (Intel Xeon).", "basin hopping on the learned potentials PET-MAD-XS and PET-MAD-S (1.6), 4 runs (113 atoms): 2,698 to 4,242 s each on 16 vCPUs (AMD EPYC, Intel Xeon).", "random changes to structures, with no calculation: 12 s on 4 vCPUs (Intel Xeon).", "relaxations with a learned potential, and not DFT, 3 runs (113 atoms): 4 to 34 s each on one shared H100.", "r²SCAN+rVV10 relaxations of a coverage's candidates in our DFT code, with other functionals' single points, 2 runs (113 atoms): 975 to 9,736 s each on 16 vCPUs (AMD EPYC, AMD EPYC 9755).", "r²SCAN+rVV10 relaxations of the surfaces that products leave behind, in our DFT code, with other functionals' single points (108 atoms): 4,143 s on 16 vCPUs (AMD EPYC 9755).", "HSE06 single points in our DFT code, from r²SCAN+rVV10's states (113 atoms): 160 s on one H100."]}